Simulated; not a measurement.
{"formula": "Ga2O3", "space_group": "R-3c", "property": "quasiparticle band gap", "method": {"name": "G₀W₀ from r²SCAN, without phonons or spin–orbit coupling, but for the values that name the coupling", "program": "dft", "known_error": "In our tests on 25 oxides such as SnO₂, CaO and LaAlO₃, G₀W₀ from r²SCAN missed 12 measured band gaps by 0.4 eV on average, either way, and lay 0.3 above 13 edges of absorption."}, "notes": ["For the gap with spin–orbit coupling, each band edge is moved as the coupling moves it in r²SCAN.", "Excitons absorb light below this gap: by some tens of meV in a covalent semiconductor, by up to several tenths of an eV in an oxide, and by 1 to 4 eV where molecular ions or separate groups, such as NO₂⁻ or VO₄³⁻, hold them.", "The DFT code gives the quasiparticle levels, and our own scripts extrapolate them in plane waves and k-points and interpolate them onto a denser mesh of k-points.", "Coordinates of k are in the reciprocal axes of the conventional cell.", "The remaining notes are on the crystal's structure and ground state.", "The measured crystal that matches it was made under high pressure, and may be only metastable at normal pressure.", "A real form can lie above another if it is made at high pressure or temperature. DFT can also misrank two forms, as r²SCAN puts rutile above anatase, and hcp Co above bcc."], "caution": "The crystal's structure or ground state is in some doubt; see the notes after the results.", "structure": {"cell": {"a": 4.984, "c": 13.443}, "sites": [["Ga", "12c", 0, 0, 0.1446], ["O", "18e", 0.3036, 0, 0.25]], "relaxed_in": "r²SCAN", "starting_structure": "a measured one from the Crystallography Open Database"}, "values": {"band_gap_eV": 5.22, "gap_type": "indirect", "valence_top_at": "near k = (0.16, 0.16, 0)", "conduction_bottom_at": "Γ", "least_direct_gap_eV": 5.49, "least_direct_gap_at": "Γ", "numerical_error_eV": 0.07, "quasiparticle_weight_at_valence_top": 0.79, "quasiparticle_weight_at_conduction_bottom": 0.85, "gap_between_the_same_states_in_r²SCAN_eV": 3.55, "gap_between_the_same_states_with_bare_exchange_eV": 13.1, "band_gap_with_spin_orbit_eV": 5.22, "least_direct_gap_with_spin_orbit_eV": 5.49}, "measured": ["The measured band gap is 5.41 ± 0.15 eV, at an unstated temperature, by photoelectron energy loss, on a film, taken here to be of the form with space group R-3c (Bhuiyan et al., 2021).", "The measured least direct gap is 5.46 eV, for light polarised in the basal plane, at room temperature, by spectroscopic ellipsometry, on a film (Hilfiker et al., arXiv:2101.06595, 2021).", "A measured gap includes the effects of vibrations and of spin–orbit coupling, which usually narrow it, and an optical one is lower again by the exciton's binding. Where the gap is indirect, a value that isn't said to be direct or indirect may be the lowest direct gap.", "Measured: band gap 5.1 eV (α, corundum).", "Measured: smallest direct gap 5.3 eV (α (corundum)).", "Measured: smallest direct gap 5.32 eV (corundum)."], "ground_state": {"method": "r²SCAN", "program": "dft", "energy_above_hull_meV_per_atom": 18, "band_gap_eV": 3.55, "magnetic_order": "none"}, "notes_on_the_results": {"notes": ["On 64 k-points, with the screening and the empty bands cut off at 100 eV, G₀W₀'s gap is an unconverged 4.92 eV. Extrapolating the mesh, from 27 and 64 points, changes that by −0.01 eV. Extrapolating the basis, by runs with harder PAW files and cutoffs of up to 260 eV on a coarser mesh, and by a remainder that is fitted to higher cutoffs in small cells, changes it by +0.31 eV. An edge lies between the mesh's points, where the correction is interpolated. The numerical error is about ±0.07 eV, mostly from the basis.", "Spin–orbit coupling changes r²SCAN's gap by under 0.02 eV.", "The remaining notes are on the crystal's structure and ground state.", "The crystal lies 18 meV per atom above another structure of this formula, a measured one (COD 2004987) in space group C2/m."]}, "run_times": {"this_property": ["G₀W₀@r²SCAN quasiparticle energies with their ground state, 6 runs (10 atoms): from 24 s (2×2×2 k-mesh, 263 bands, 100 eV screening cutoff) to 4.5 min (2×2×2 k-mesh, 978 bands, 260 eV screening cutoff) on 4 vCPUs, summing to 11 min.", "r²SCAN single point with band energies, 2 runs (10 atoms, 98 k-points): 3 s (bands at 14 k-points) and 3 s (bands at 1 k-point) on 4 vCPUs (AMD EPYC).", "r²SCAN+SOC single point with band energies (10 atoms, 98 k-points, with a search for the band edges): 32 s on 16 vCPUs (AMD EPYC).", "Together these used 52 vCPU-minutes."]}}